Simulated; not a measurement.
{"formula": "Ni3Mo2O8(TeO3)", "space_group": "C2/m", "property": "electric field gradients and quadrupole couplings", "method": {"name": "r²SCAN+U (U = 2.4 eV on Ni and 2.7 eV on Mo)", "program": "our DFT code", "known_error": "In our tests on 74 crystals, none a known magnet or with a U, 83 quadrupole couplings lay typically 10% from the measured ones, but small ones can be far off, and in four salts with nearly degenerate d orbitals Fe's Mössbauer splittings were mostly 1.6 to 3 times too large."}, "notes": ["The gradients are for atoms at rest. Vzz is the tensor's principal value of largest size. A coupling is the size of eQVzz/h, for the isotope's tabulated quadrupole moment Q (Stone, IAEA, INDC(NDS)-0833, 2021). A site's number counts its element's sites in the structure's order.", "Spin–orbit coupling is left out, which can move the gradients at and beside Te. In our tests it moved some heavy elements' by next to nothing, and Bi's in Bi₂Se₃ by over half.", "The gradients are those of the magnetic state, whose order, uneven filling of the orbitals or slight distortion can give a site a gradient or an asymmetry that the structure's symmetry forbids. Where it makes a site's atoms differ, the largest is given. An NQR line leaves out the hyperfine field of that order, which would split it.", "The remaining notes are on the crystal's structure and ground state.", "In our tests on oxides of divalent Mn or Ni, the gap in r²SCAN with a U was mostly too narrow, by up to 1.8 eV.", "r²SCAN+U can choose the wrong magnetic order, or give one to a crystal that really has none."], "caution": "Some of these results are doubtful; see the notes after them.", "structure": {"cell": {"a": 9.581, "b": 8.772, "c": 10.097, "beta": 103.41}, "sites": [["Ni", "4i", 0.2391, 0, 0.8901], ["Ni", "8j", 0.2379, 0.1755, 0.6322], ["Mo", "4g", 0, 0.2856, 0], ["Mo", "4i", 0.4667, 0, 0.2628], ["Te", "4i", 0.0841, 0, 0.3154], ["O", "4i", 0.1191, 0, 0.692], ["O", "4i", 0.3682, 0, 0.6052], ["O", "4i", 0.3943, 0, 0.0642], ["O", "8j", 0.1157, 0.1633, 0.9429], ["O", "8j", 0.1195, 0.3461, 0.1698], ["O", "8j", 0.1269, 0.3436, 0.6969], ["O", "8j", 0.1349, 0.1657, 0.4325]], "relaxed_in": "r²SCAN+U (U = 2.4 eV on Ni and 2.7 eV on Mo)", "starting_structure": "a measured one from the Crystallography Open Database"}, "values": {"sites": {"Ni1": {"Vzz_1e21_V_per_m2": -1.1, "asymmetry": 0.1, "isotope": "61Ni", "quadrupole_coupling_size_MHz": 4.31, "highest_NQR_line_MHz": 2.16}, "Ni2": {"Vzz_1e21_V_per_m2": 1.97, "asymmetry": 0.44, "isotope": "61Ni", "quadrupole_coupling_size_MHz": 7.72, "highest_NQR_line_MHz": 3.98}, "Mo1": {"Vzz_1e21_V_per_m2": -9.21, "asymmetry": 0.31, "isotope": "95Mo", "quadrupole_coupling_size_MHz": 4.9, "highest_NQR_line_MHz": 1.44}, "Mo2": {"Vzz_1e21_V_per_m2": -11.6, "asymmetry": 0.39, "isotope": "95Mo", "quadrupole_coupling_size_MHz": 6.18, "highest_NQR_line_MHz": 1.8}, "Te": {"Vzz_1e21_V_per_m2": -45.7, "asymmetry": 0.14}, "O1": {"Vzz_1e21_V_per_m2": 9.57, "asymmetry": 0.05, "Vzz_axis": "towards a neighbouring Te", "isotope": "17O", "quadrupole_coupling_size_MHz": 5.93, "highest_NQR_line_MHz": 1.78}, "O2": {"Vzz_1e21_V_per_m2": -2.87, "asymmetry": 0.7, "Vzz_axis": "at 89° to its shortest bond (to Mo)", "isotope": "17O", "quadrupole_coupling_size_MHz": 1.78, "highest_NQR_line_MHz": 0.494}, "O3": {"Vzz_1e21_V_per_m2": -4.62, "asymmetry": 0.96, "Vzz_axis": "at 80° to its shortest bond (to Mo)", "isotope": "17O", "quadrupole_coupling_size_MHz": 2.86, "highest_NQR_line_MHz": 0.761}, "O4": {"Vzz_1e21_V_per_m2": -2.41, "asymmetry": 0.67, "Vzz_axis": "at 80° to its shortest bond (to Mo)", "isotope": "17O", "quadrupole_coupling_size_MHz": 1.49, "highest_NQR_line_MHz": 0.417}, "O5": {"Vzz_1e21_V_per_m2": -4.12, "asymmetry": 0.89, "Vzz_axis": "at 76° to its shortest bond (to Mo)", "isotope": "17O", "quadrupole_coupling_size_MHz": 2.55, "highest_NQR_line_MHz": 0.687}, "O6": {"Vzz_1e21_V_per_m2": 2.37, "asymmetry": 0.52, "Vzz_axis": "towards a neighbouring Mo", "isotope": "17O", "quadrupole_coupling_size_MHz": 1.46, "highest_NQR_line_MHz": 0.42}, "O7": {"Vzz_1e21_V_per_m2": 11.4, "asymmetry": 0.44, "Vzz_axis": "towards a neighbouring Te", "isotope": "17O", "quadrupole_coupling_size_MHz": 7.03, "highest_NQR_line_MHz": 2.04}}}, "ground_state": {"method": "r²SCAN+U", "program": "our DFT code", "energy_above_hull_meV_per_atom": 0, "magnetic_order": "antiferromagnetic"}, "notes_on_the_results": {"notes": ["By Löwdin's projections, O1's p orbital along the axis of Vzz holds 1.52 electrons, and the two across it 1.81 each on average; O3's p orbital along the axis of Vzz holds 1.75 electrons, and the two across it 1.66 each on average; O7's p orbital along the axis of Vzz holds 1.49 electrons, and the two across it 1.81 each on average. These counts move charge from anions to cations, so they compare only between sites with like neighbours, and to about 0.03 electron. In our tests such counts followed large changes of a gradient, but not always those of about 10%.", "The gradient at Ni1 and Ni2 is less sure than the known error says. In our repeats of gradients over 0.3 × 10²¹ V/m² that passed our other checks, our DFT code's and VASP's sizes differed by over a quarter at 17 of 48 sites of Ni and 12 of 44 of Ir, against 4% of all others.", "Where the asymmetry is near 1, Vzz's sign and axis say little."]}, "run_times": {"this_property": ["Our DFT code, r²SCAN+U single point with electric field gradients (68 atoms, 60 k-points, spin-polarised): 1.9 min on 16 vCPUs (AMD EPYC).", "Our DFT code, r²SCAN+U single point (68 atoms, 60 k-points, spin-polarised): 2.3 min on 16 vCPUs (AMD EPYC).", "Together these used 66 vCPU-minutes."]}}